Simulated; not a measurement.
{"material": "LaPd₃ on 6H-SiC(000-1)", "family": "contacts to silicon carbide", "design": {"semiconductor": "6H-SiC", "face": "(000-1)", "contact": "LaPd3"}, "name": "LaPd₃ on 6H-SiC(000-1)", "semiconductor": "6H-SiC", "semiconductor_face": "(000-1)", "contact": "LaPd3", "contact_structure": "relaxed from COD 1523422", "contact_space_group": "Pm-3m", "spin": "none, so any magnetic order is left out", "terminating_element": null, "segregated_element": null, "method": "Periodic cells of alternating semiconductor and contact, each with two interfaces and its own orientation of the contact, which takes the strain. The learned potential PET-MAD chose each cell's endings and arrangement. Our DFT code then relaxed all but the semiconductor's middle in r²SCAN (PAW, 480 eV). A barrier joins r²SCAN's Fermi level to the bulk's HSE06 band edges through the electrostatic potential in that middle, with spin–orbit coupling in the valence edge. It is the named face's, and the interface energy is the mean of that face's and the opposite one's. The interface energy is against the bulk semiconductor and the strained contact, whose strain energy is the learned potential's, at the chemical potentials given, which are in the middle of any range that is left free, and against the pure element for any added atoms. That with no reservoir has each cell at the potentials that favour it least, of those that the two crystals allow. A relaxation has settled once its forces are under 0.12 eV/Å and the next step promises under 0.03 eV, or once they are under 0.35 eV/Å and two steps have gained under 0.03 eV.", "check_against_measurements": {"summary": "This method failed its comparison with measurements on such contacts. Against 8 published barriers of cleanly laid or reacted contacts on bare 6H-SiC, it was 0.39 eV off (root mean square), and 0.18 eV too high on average. Seven more, on oxygen-covered 3C-SiC, were 0.71 eV too low. Over all 15, the difference between two contacts was 0.51 eV off, which is worse than the 0.41 eV of predicting none, and had the right sign in only 12 of 23 pairs that differ by 0.2 eV or more. Most compounds, and interface energies, are unchecked. The calculated gaps are 0.11 to 0.14 eV under the measured ones in Hara's thesis (Kyoto University). So these values are this method's, and aren't known to be a real contact's.", "properties": {}}, "notes": ["with one cell, the barrier is that of the arrangement found, and another search could give a different one", "on this polar face the barrier is rough, as the potential's slope in the semiconductor's middle is followed in a straight line to the face", "every interface is clean and at 0 K; the search lets the outer 3 to 4 Å of each crystal mix, which for a reactive metal can take up most or all of the contact, as that may be only 11 Å thick", "the search is short and can miss the lowest arrangement, and the barriers have no image lowering or band bending", "the k-mesh is shifted to leave out the zone's centre, so states at a band's very edge aren't sampled; a negative barrier means that the Fermi level lies in the band, and its size is rough", "VASP supplied the band edges' small steps from the k-mesh to the true extrema, and the spin–orbit shift", "the search could add or remove outer atoms, so the element that meets the contact needn't be the one that usually ends this face"], "electron_barrier_eV": 2.07, "hole_barrier_eV": 0.84, "hse06_band_gap_eV": 2.91, "interface_energy_J_per_m2": 1.25, "interface_energy_with_no_reservoir_J_per_m2": 1.95, "values_are": "means over the cells", "cells_without_a_result": 0, "barrier_standard_error_eV": 0.27, "barrier_standard_error_is": "from the 0.27 eV by which such a contact's cells usually scatter", "chemical_potentials_against_the_elements_eV": {"Si": -0.36, "C": -0.36, "La": -1.66, "Pd": -0.55}, "cells": [{"contact_face": "(111)", "contact_strains_percent": [3.6, 3.6], "area_angstrom2": 32.8, "formula": "C36La6Pd16Si41", "electron_barrier_eV": 2.07, "hole_barrier_eV": 0.84, "interface_energy_J_per_m2": 1.25, "rough_electron_barrier_at_the_opposite_face_eV": 1.1, "k_mesh": [6, 6, 1], "largest_force_eV_per_angstrom": 0.08, "relaxation_settled": true, "thickest_mixed_layer_angstrom": 0.0, "contact_atoms": 22, "contact_atoms_over_3.6_angstrom_from_the_semiconductors": 15, "structure_from_the_learned_potential": {"lattice_angstrom": [[6.153, 0.0, 0.0], [3.077, 5.329, 0.0], [1.533, 0.86, 38.843]], "species": ["La", "Pd", "Pd", "Pd", "Pd", "Pd", "Pd", "La", "Si", "Si", "Si", "Si", "Si", "Si", "C", "C", "C", "C", "Si", "Si", "Si", "Si", "C", "C", "C", "C", "Si", "Si", "Si", "Si", "C", "C", "C", "C", "Si", "Si", "Si", "Si", "C", "C", "C", "C", "Si", "Si", "Si", "Si", "C", "C", "C", "C", "Si", "Si", "Si", "Si", "C", "C", "C", "C", "Si", "Si", "Si", "Si", "C", "C", "C", "C", "Si", "Si", "Si", "Si", "C", "C", "C", "C", "Si", "Si", "Si", "Si", "C", "C", "C", "C", "Si", "Si", "Si", "La", "Pd", "La", "Pd", "Pd", "Pd", "Pd", "La", "Pd", "Pd", "Pd", "La", "Pd", "Pd"], "cartesian_positions_angstrom": [[3.077, 1.782, -16.469], [4.726, 4.381, -16.333], [6.156, 1.911, -16.331], [7.586, 4.383, -16.331], [1.425, 0.825, -14.127], [3.081, 3.688, -14.122], [4.733, 0.827, -14.124], [6.158, 3.553, -13.209], [3.077, 1.776, -12.756], [0.001, 0.003, -12.339], [6.154, 1.684, -10.426], [7.772, 4.489, -10.426], [4.535, 4.489, -10.426], [3.076, 1.777, -10.366], [6.153, 3.554, -9.968], [3.077, 3.543, -9.715], [4.605, 0.895, -9.714], [1.547, 0.895, -9.714], [6.154, 3.556, -7.934], [3.077, 3.556, -7.85], [4.616, 0.89, -7.85], [1.538, 0.889, -7.85], [6.154, 5.318, -7.259], [7.68, 2.673, -7.261], [4.627, 2.673, -7.26], [3.077, 5.331, -7.236], [0.001, 0.001, -5.344], [1.534, 2.669, -5.354], [6.155, 5.323, -5.353], [4.622, 2.669, -5.354], [4.614, 0.89, -4.726], [6.154, 3.553, -4.718], [1.541, 0.89, -4.726], [3.078, 3.551, -4.726], [4.615, 0.888, -2.831], [6.153, 3.553, -2.831], [1.538, 0.888, -2.831], [3.077, 3.553, -2.831], [3.077, 1.776, -2.204], [4.615, 4.441, -2.204], [6.153, 1.776, -2.204], [7.692, 4.441, -2.204], [3.077, 1.776, -0.317], [4.615, 4.441, -0.317], [6.153, 1.776, -0.317], [7.692, 4.441, -0.317], [0.0, 0.0, 0.307], [1.538, 2.664, 0.307], [6.153, 5.329, 0.307], [4.615, 2.664, 0.307], [0.0, 0.0, 2.2], [1.538, 2.664, 2.2], [6.153, 5.329, 2.2], [4.615, 2.664, 2.2], [3.077, 1.776, 2.831], [4.615, 4.441, 2.831], [6.153, 1.776, 2.831], [7.692, 4.441, 2.831], [3.076, 1.774, 4.726], [4.615, 4.44, 4.725], [6.155, 1.774, 4.726], [7.692, 4.438, 4.72], [4.615, 0.883, 5.345], [6.155, 3.552, 5.345], [1.538, 0.886, 5.355], [3.075, 3.551, 5.345], [4.615, 0.875, 7.24], [6.161, 3.554, 7.24], [3.068, 3.553, 7.24], [1.538, 0.885, 7.259], [4.615, 2.661, 7.829], [6.156, 5.324, 7.872], [9.226, 5.323, 7.872], [7.691, 2.665, 7.872], [4.614, 2.66, 9.702], [3.044, 0.014, 9.792], [0.032, 0.014, 9.792], [1.538, 2.623, 9.792], [6.14, 3.541, 10.362], [3.088, 3.54, 10.362], [4.614, 0.898, 10.364], [1.538, 0.883, 10.406], [5.908, 3.407, 12.23], [4.618, 1.166, 12.231], [3.327, 3.407, 12.23], [1.542, 0.881, 13.088], [7.692, 4.434, 13.508], [4.612, 2.652, 15.207], [2.976, 0.043, 15.589], [1.536, 2.54, 15.586], [0.101, 0.046, 15.589], [6.088, 1.797, 17.81], [7.689, 4.425, 17.795], [3.141, 1.8, 17.812], [4.614, 4.349, 17.813], [3.054, 3.544, 20.128], [1.535, 0.868, 20.194], [6.171, 3.545, 20.131], [4.612, 0.846, 20.129]]}, "structure_relaxed_in_r2scan": {"lattice_angstrom": [[6.153, 0.0, 0.0], [3.077, 5.329, 0.0], [1.527, 0.863, 38.844]], "species": ["La", "Pd", "Pd", "Pd", "Pd", "Pd", "Pd", "La", "Si", "Si", "Si", "Si", "Si", "Si", "C", "C", "C", "C", "Si", "Si", "Si", "Si", "C", "C", "C", "C", "Si", "Si", "Si", "Si", "C", "C", "C", "C", "Si", "Si", "Si", "Si", "C", "C", "C", "C", "Si", "Si", "Si", "Si", "C", "C", "C", "C", "Si", "Si", "Si", "Si", "C", "C", "C", "C", "Si", "Si", "Si", "Si", "C", "C", "C", "C", "Si", "Si", "Si", "Si", "C", "C", "C", "C", "Si", "Si", "Si", "Si", "C", "C", "C", "C", "Si", "Si", "Si", "La", "Pd", "La", "Pd", "Pd", "Pd", "Pd", "La", "Pd", "Pd", "Pd", "La", "Pd", "Pd"], "cartesian_positions_angstrom": [[3.08, 1.782, -16.474], [4.74, 4.376, -16.341], [6.156, 1.922, -16.339], [7.572, 4.375, -16.337], [1.398, 0.809, -14.131], [3.08, 3.716, -14.141], [4.757, 0.811, -14.141], [6.158, 3.557, -13.266], [3.082, 1.781, -12.8], [-0.011, -0.006, -12.292], [6.152, 1.68, -10.412], [7.777, 4.491, -10.41], [4.53, 4.49, -10.412], [3.077, 1.778, -10.385], [6.153, 3.554, -9.959], [3.077, 3.533, -9.71], [4.597, 0.9, -9.71], [1.556, 0.899, -9.713], [6.153, 3.553, -7.924], [3.077, 3.549, -7.848], [4.612, 0.892, -7.849], [1.542, 0.891, -7.85], [6.153, 5.317, -7.254], [7.681, 2.672, -7.253], [4.626, 2.672, -7.252], [3.077, 5.33, -7.24], [0.0, 0.001, -5.349], [1.531, 2.669, -5.351], [6.153, 5.321, -5.352], [4.623, 2.669, -5.351], [4.614, 0.889, -4.727], [6.154, 3.553, -4.716], [1.54, 0.889, -4.727], [3.077, 3.552, -4.727], [4.615, 0.888, -2.831], [6.153, 3.553, -2.831], [1.538, 0.888, -2.831], [3.077, 3.553, -2.831], [3.077, 1.776, -2.204], [4.615, 4.441, -2.204], [6.153, 1.776, -2.204], [7.692, 4.441, -2.204], [3.077, 1.776, -0.317], [4.615, 4.441, -0.317], [6.153, 1.776, -0.317], [7.692, 4.441, -0.317], [0.0, 0.0, 0.307], [1.538, 2.664, 0.307], [6.153, 5.329, 0.307], [4.615, 2.664, 0.307], [0.0, 0.0, 2.2], [1.538, 2.664, 2.2], [6.153, 5.329, 2.2], [4.615, 2.664, 2.2], [3.077, 1.776, 2.831], [4.615, 4.441, 2.831], [6.153, 1.776, 2.831], [7.692, 4.441, 2.831], [3.076, 1.774, 4.726], [4.615, 4.44, 4.726], [6.154, 1.774, 4.726], [7.692, 4.439, 4.719], [4.615, 0.884, 5.345], [6.156, 3.552, 5.345], [1.538, 0.887, 5.355], [3.074, 3.552, 5.345], [4.615, 0.875, 7.236], [6.162, 3.555, 7.236], [3.068, 3.555, 7.236], [1.538, 0.885, 7.255], [4.615, 2.662, 7.825], [6.156, 5.324, 7.874], [9.227, 5.324, 7.875], [7.692, 2.665, 7.874], [4.616, 2.661, 9.688], [3.045, 0.015, 9.79], [0.033, 0.015, 9.79], [1.539, 2.623, 9.79], [6.136, 3.539, 10.369], [3.096, 3.538, 10.368], [4.616, 0.906, 10.368], [1.539, 0.884, 10.423], [5.932, 3.418, 12.234], [4.613, 1.144, 12.232], [3.301, 3.414, 12.232], [1.536, 0.879, 13.075], [7.695, 4.436, 13.53], [4.614, 2.652, 15.14], [2.963, 0.053, 15.579], [1.538, 2.525, 15.577], [0.114, 0.054, 15.582], [6.086, 1.801, 17.802], [7.689, 4.427, 17.742], [3.14, 1.8, 17.8], [4.614, 4.35, 17.802], [3.048, 3.55, 20.105], [1.535, 0.872, 20.176], [6.174, 3.55, 20.104], [4.612, 0.844, 20.105]]}}], "notes_on_the_results": {"notes": ["the search could add or remove atoms at the chemical potentials given, as if from a reservoir, and the interface energy includes what that gained; had the two crystals been their only source, with pure elements left over, the same cells would give 1.95 J/m², or less if those elements reacted in turn"]}, "run_times": ["structure search with the learned potential PET-MAD (99 atoms): 321 s on 16 vCPUs (Intel Xeon).", "r²SCAN relaxation in our DFT code (99 atoms): 107 s on 16 vCPUs (AMD EPYC).", "r²SCAN single point in our DFT code (99 atoms): 234 s on 16 vCPUs (AMD EPYC)."]}